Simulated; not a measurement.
{"formula": "Rb4Au2BiSb", "space_group": "Amm2", "property": "refractive index and optical absorption", "method": {"name": "r²SCAN+rVV10 by independent particles, moved to HSE06's gap, without excitons, local fields, phonons or spin–orbit coupling", "program": "dft", "known_error": "In our tests on 54 crystals with direct gaps over 1.2 eV, it missed the refractive index measured below the gap by 3% on average, while Abbe numbers were about a quarter too high, and absorption near the edge was often only half the measured."}, "notes": ["If p, d or f levels of Au, Bi and Sb form a band edge, spin–orbit coupling mixes them, which can brighten a weak or forbidden transition, though not one that parity forbids, and can shrink the spread between polarisations.", "The onsets share the error of HSE06's gap. In our tests on 150 semiconductors to which it gave 1 to 4 eV, HSE06 missed the measured gap by 0.3 eV on average, and was up to about 1 eV too narrow in ionic ones.", "The remaining notes are on the crystal's structure and ground state.", "With spin–orbit coupling a gap in r²SCAN+rVV10 is usually too narrow, so it needn't be nearer the real one than the gap without."], "caution": "Some of these results are doubtful; see the notes after them.", "values": {"refractive_index_at_long_wavelengths": 2.75, "electronic_permittivity": 7.54, "refractive_index_at_589_nm": 3.76, "refractive_index_at_589_nm_by_polarisation": {"along a": 3.94, "along b": 3.03, "along c": 4.21}, "birefringence_at_long_wavelengths": 0.594, "birefringence_at_589_nm": 1.178, "abbe_number": null, "onset_of_direct_absorption_at_1_per_μm_eV": 2.0, "onset_above_band_gap_eV": 0.32, "onset_of_direct_absorption_at_10_per_μm_eV": 2.24, "direct_absorption_at_589_nm_per_μm": 1.9, "efficiency_of_an_ideal_solar_cell_0.5_μm_thick_by_direct_absorption_percent": 22.1}, "structure": {"cell": {"a": 6.856, "b": 10.987, "c": 7.934}, "sites": [["Rb", "4d", 0, 0.1659, 0], ["Rb", "4e", 0.5, 0.1692, 0.3545], ["Au", "4c", 0.2572, 0, 0.6833], ["Bi", "2a", 0, 0, 0.4189], ["Sb", "2b", 0.5, 0, 0.944]], "relaxed_in": "r²SCAN+rVV10", "starting_structure": "a calculated one from the Open Quantum Materials Database"}, "ground_state": {"method": "r²SCAN+rVV10", "program": "dft", "energy_above_hull_meV_per_atom": 0, "magnetic_order": "none"}, "notes_on_the_results": {"notes": ["Every transition is moved up by 0.29 eV, which makes the least direct gap 1.68 eV, as in HSE06. That is also its band gap.", "The transition across r²SCAN+rVV10's least direct gap, at Γ, is weak: its Kane energy 2|p|²/m is 0.52 eV, as a mean over polarisations (0.00 along a, 1.6 along b and 0.00 along c). The first transition at that point whose mean Kane energy is 1 eV or more lies 0.66 eV higher.", "Direct absorption that is under 1 per μm, but can still matter in a thick piece, begins at the least direct gap of 1.68 eV.", "Some polarisation reaches 1 per μm at 1.71 eV, and at 2.18 eV all of them do, a spread of 0.47 eV. By axis, it is first reached at 2.18 eV along a, 1.71 eV along b and 2.16 eV along c.", "Up to 9 eV, the mean ε₂, smoothed by 0.1 eV, has a peak of 17 at 2.7 eV.", "Light of 589 nm lies above the direct gap, so the index there is the real part of a complex one, which we haven't tested and which can change fast with the wavelength. The mean index rises by 0.9496 from 656 to 486 nm, for an Abbe number of 2.9, which doesn't count, since the crystal absorbs at or near those wavelengths.", "Sunlight (AM1.5G) offers 23.2 mA/cm² above the band gap of 1.68 eV, of which a film 500 nm thick on a mirror, with no reflection at its front, absorbs 17.5. With only the radiative loss of a perfect absorber with that gap, a film's efficiency would be 22.1%.", "Spin–orbit coupling, which is left out, narrows the least direct gap by 0.12 eV, and may move the onsets by as much.", "The remaining notes are on the crystal's structure and ground state.", "Spin–orbit coupling narrows the gap in r²SCAN+rVV10 little, if at all. In our tests on such compounds of Pb, Bi or Po, that gap was typically 20 to 30% narrower than HSE06's, which may itself be too wide."]}, "run_times": {"this_property": ["HSE06 single point with band energies (8 atoms, 64 k-points, bands at 1 k-point): 42 s on 16 vCPUs (Intel Xeon).", "r²SCAN+rVV10 single point with independent-particle optics (8 atoms, 60 k-points, 30-point k-mesh for the optics, 103 bands, k·p interpolation between the k-points): 2.7 min on 4 vCPUs (Intel Xeon).", "r²SCAN+rVV10 single point with independent-particle optics (8 atoms, 60 k-points, 1 k-point for the optics, 15 empty bands): 85 s on 4 vCPUs (Intel Xeon).", "Together these used 28 vCPU-minutes."]}}